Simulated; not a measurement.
{"formula": "KYbAsS4", "space_group": "P2_1/m", "property": "relaxed structure and formation energy", "method": {"name": "r²SCAN+rVV10", "program": "dft", "known_error": "On compounds with a large volume per atom in our tests, it missed measured formation enthalpies by 0.06 eV per atom and volumes by 1.7% on average. Its competing phases and elements may have used any of our builds. Put on one zero, their energies agreed within 0.13 meV per atom in nine of ten, but about one magnetic run in fifty ended in another state."}, "notes": ["A learned potential took the relaxation's first steps, and DFT finished it. No distortion of lower symmetry was looked for, except any that an order of spins or orbitals brings, so the crystal may be unstable against one.", "The values with spin–orbit coupling rest on a further run, with no atom moved and the spins started along c. All the others leave it out.", "The hull is built from a list of measured and predicted phases of these elements, in the same method. Most of those were relaxed by a learned potential and then loosely by DFT, which in a few left the potential's cell as it was.", "A label such as S1 counts that element's sites, in the structure's order.", "The formation energy is relative to bcc K, fcc Yb, grey As and orthorhombic S₈.", "Our list of phases has no other structure of this formula, so none was compared.", "r²SCAN binds trivalent Yb too weakly, by about 0.6 eV for each Yb atom beyond its usual error, and divalent YbCl₂ by 0.4, in our tests against measurement.", "r²SCAN+rVV10 can choose the wrong magnetic order, or give one to a crystal that really has none."], "caution": "Some of these results are doubtful; see the notes after them.", "structure": {"cell": {"a": 6.527, "b": 6.624, "c": 8.507, "beta": 107.67}, "sites": [["K", "2e", 0.2418, 0.25, 0.4383], ["Yb", "2e", 0.2716, 0.25, 0.9473], ["As", "2e", 0.7181, 0.25, 0.8191], ["S", "2e", 0.9224, 0.25, 0.0746], ["S", "2e", 0.9188, 0.25, 0.6562], ["S", "4f", 0.5035, 0.0088, 0.2197]], "relaxed_in": "r²SCAN+rVV10", "before_relaxation": {"source": "a calculated one from the Open Quantum Materials Database", "space_group": "P2_1/m", "cell": {"a": 6.595, "b": 6.705, "c": 8.717, "beta": 106.98}, "sites": [["K", "2e", 0.24, 0.25, 0.4363], ["Yb", "2e", 0.2701, 0.25, 0.9483], ["As", "2e", 0.7187, 0.25, 0.8232], ["S", "2e", 0.9131, 0.25, 0.0727], ["S", "2e", 0.9178, 0.25, 0.6638], ["S", "4f", 0.4988, 0.0043, 0.2184]]}}, "values": {"formation_energy_eV_per_atom": -1.156, "energy_above_hull_meV_per_atom": 53, "cohesive_energy_eV_per_atom": 3.8, "band_gap_eV": 0.06, "gap_is_direct": false, "least_direct_gap_eV": 0.08, "density_g_per_cm3": 3.94, "volume_Å3_per_atom": 25.03, "magnetic_order": "antiferromagnetic", "kind_of_order_is_decided_in_this_method": false, "net_moment_μB_per_formula_unit": 0.0, "formation_energy_with_spin_orbit_eV_per_atom": -1.155, "band_gap_with_spin_orbit_eV": 0.0, "dimensions_of_bonding": 3, "is_polar": false, "nearest_neighbours_Å": {"As–S": 2.18, "Yb–S": 2.8, "K–S": 3.16}, "neighbours": {"K": "8 S at 3.16 to 3.49 Å", "Yb": "8 S (6 at 2.80 to 2.89 and 2 at 3.53 Å) [1 more S at 4.05 Å]", "As": "4 S (2 at 2.18 and 2 at 2.20 Å) [AsS₄ tetrahedron, angles 102 to 114°]", "S1": "1 As at 2.18 Å, 3 Yb (1 at 2.80 and 2 at 3.53 Å) and 1 K at 3.16 Å", "S2": "1 As at 2.18 Å, 1 Yb at 2.82 Å and 3 K (1 at 3.20 and 2 at 3.49 Å)", "S3": "1 As at 2.20 Å, 2 Yb at 2.84 and 2.89 Å and 2 K at 3.30 and 3.35 Å"}, "shortest_distances_of_other_pairs_Å": {"Yb–As": 3.41, "K–As": 3.75}, "lowest_mixture_of_other_formulas": [{"formula": "KAsS3", "space_group": "P2_1", "share_of_atoms": 0.476, "formation_energy_eV_per_atom": -0.628, "structure_is_from": "Alexandria"}, {"formula": "Yb3S4", "space_group": "I-43d", "share_of_atoms": 0.333, "formation_energy_eV_per_atom": -2.28, "structure_is_by_analogy": true}, {"formula": "KAsS2", "space_group": "Cc", "share_of_atoms": 0.191, "formation_energy_eV_per_atom": -0.784, "structure_is_by_analogy": true}], "energy_above_that_mixture_meV_per_atom": 53}, "notes_on_the_results": {"notes": ["Through its 8 S, Yb shares edges with 4 Yb and 4 As, and corners with 2 Yb. Through its 4 S, As shares edges with 4 Yb. That count leaves out K.", "The relaxed crystal is itself among the listed phases, one built by analogy with a form of KEuAsS₄.", "The magnetic order is undecided, since the lowest states are too close to rank with confidence. DFT often gives a metal weak moments that the real one lacks, so this one's may not be real.", "Its gap is called direct or indirect in the zone of the magnetic cell, which is twice as large as the crystal's primitive cell and folds its bands. r²SCAN puts ytterbium's filled 4f states too high, so the real gap may be much wider than r²SCAN's.", "With spin–orbit coupling any gap is at most 0.03 eV.", "Its moment on Yb probably comes from its 4f states lying too high, since divalent Yb has none."]}, "run_times": {"relaxation_and_ground_state": ["The learned potential PET-MAD, first guess at the structure, which DFT may not use (14 atoms): 12 s on 4 vCPUs (AMD EPYC).", "r²SCAN+rVV10 single point (14 atoms, 24 k-points, spin-polarised): 29 s on 4 vCPUs (Intel Xeon).", "r²SCAN+rVV10 single point, 16 runs: from 7 s (14 atoms, 96 k-points, spin-polarised, light settings) to 90 s (28 atoms, 144 k-points, spin-polarised) on 16 vCPUs, summing to 9.4 min.", "r²SCAN+rVV10 relaxation (14 atoms, 120 k-points, spin-polarised, 7 steps): 51 s on 16 vCPUs (Intel Xeon).", "r²SCAN+rVV10 single point with band energies, 3 runs (28 atoms, spin-polarised): from 88 s (50 k-points, bands at 14 k-points) to 3.7 min (144 k-points, bands at 62 k-points) on 16 vCPUs (Intel Xeon), summing to 7.4 min.", "r²SCAN+rVV10+SOC single point with band energies (28 atoms, 50 k-points, bands at 14 k-points): 4.0 min on 16 vCPUs (Intel Xeon).", "Together these used 5.8 vCPU-hours."]}}